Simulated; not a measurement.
{"formula": "Na2Sm2Ti3O10", "space_group": "I4/mmm", "property": "orbital make-up of the electronic states", "method": {"name": "r²SCAN, with Löwdin's projections of the states", "program": "our DFT code", "known_error": "In our tests on 61 crystals, our DFT code and VASP agreed within 0.05 eV on a centre and 1 point on a share nine times in ten, but another choice of orbitals often changes a share by 10 to 60% of itself, and typically moves a centre by 0.1 eV, or by 0.3 for an early metal's d and 0.7 for a metal's p."}, "notes": ["Our DFT code projects the states on free atoms' orbitals, made orthogonal by Löwdin's method, and our own script averages over energy, so counts and shares are approximate.", "A shell's centre is the mean energy of the middle 80% of its filled states, over all its element's atoms, and its marks are the means around their 10% and 90% points. Its count includes its share of the bonds, so a formally empty shell has one too.", "What a shell has below the lowest energy that is counted, as in the 2s bands of N, O and F, is left out, so its count can be short.", "Energies are from the valence-band top, and states are counted down to −12 eV. A shell may have gaps between its marks, so its centre is a mean and needn't be a level. Weight in a distant band can pull a mark far out, and the centre too.", "The shares of the highest filled and the lowest empty state are means over any states that are degenerate with them. Those within 0.3 eV can differ, since a flatter band nearby can outweigh that state.", "The rest of the states lies in shells that aren't named, such as most elements' outer s, or in no orbital, as between the atoms. Most metals' empty p shells aren't projected on, so their neighbours' counts and shares take in part of that weight.", "The d shell of Sm is wide enough to take in part of the neighbours' states, so its weight in the filled states can be too high.", "The remaining notes are on the crystal's structure and ground state.", "Sm is calculated as trivalent, with its 4f electrons held in the core, so their moment and levels are left out. Its PAW file is pslibrary's, regenerated with an added f projector that was set by agreement with VASP.", "Sm's empty 4f level may really lie below the conduction band, and narrow the gap.", "The gap in r²SCAN is usually too narrow, unless a real 4f level lies inside it."], "values": {"filled_shells": {"Sm 5d": {"electrons_per_atom": 1.1, "centre_eV": -2.97, "lower_mark_eV": -4.5, "upper_mark_eV": -1.0}, "Ti 3d": {"electrons_per_atom": 2.0, "centre_eV": -3.31, "lower_mark_eV": -4.5, "upper_mark_eV": -1.5}, "O 2p": {"electrons_per_atom": 4.9, "centre_eV": -2.31, "lower_mark_eV": -4.3, "upper_mark_eV": -0.7}}, "shares_within_0.3_eV_of_the_valence_band_top_percent": {"O 2p": 97, "Sm 5d": 2, "the rest": 1}, "shares_within_0.3_eV_of_the_conduction_band_bottom_percent": {"Ti 3d": 92, "Sm 5d": 5, "O 2p": 2}, "shares_of_the_highest_filled_state_percent": {"O 2p": 99, "the rest": 1}, "shares_of_the_lowest_empty_state_percent": {"Ti 3d": 93, "Sm 5d": 7}}, "structure": {"cell": {"a": 3.802, "c": 28.394}, "sites": [["Na", "4e", 0, 0, 0.288], ["Sm", "4e", 0, 0, 0.4247], ["Ti", "2a", 0, 0, 0], ["Ti", "4e", 0, 0, 0.1464], ["O", "4c", 0, 0.5, 0], ["O", "4e", 0, 0, 0.0674], ["O", "4e", 0, 0, 0.2079], ["O", "8g", 0, 0.5, 0.131]], "relaxed_in": "r²SCAN", "starting_structure": "a calculated one from the Materials Project"}, "ground_state": {"method": "r²SCAN", "program": "our DFT code", "energy_above_hull_meV_per_atom": 46, "magnetic_order_without_4f_moments": "none"}, "run_times": {"this_property": ["Our DFT code, r²SCAN single point with density of states (17 atoms, 7×7×7 k-mesh, 15×15×15 k-mesh for the density of states): 36 s on 16 vCPUs (AMD EPYC)."]}}